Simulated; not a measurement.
{"formula": "RbLiPuO3", "space_group": "P2_1/m", "property": "magnetic ordering temperature, exchange couplings and magnons", "method": {"name": "r²SCAN+U (U = 1 eV on Pu) fit to collinear orders' energies, with a classical Monte Carlo", "program": "The DFT code and UppASD 6.0.2", "known_error": "Our tests had too few crystals with such spins to give its error."}, "notes": ["These values belong to the calculated collinear order, which may well not be the real one, and another order would have others.", "The couplings are from the energies of collinear orders, with the relaxed crystal held. 13 runs were made, in cells of up to 24 atoms. The k-meshes have 24 to 48 points.", "The Curie–Weiss temperature is much rougher than an ordering temperature, and can have the wrong sign where couplings compete.", "With the same couplings, quantum spins S would have mean-field and Curie–Weiss temperatures (S + 1)/S times as large as these classical ones.", "With a U the couplings and magnons may still be too strong. Classical spins order too low, which can hide that in the temperature.", "The remaining notes are on the crystal's structure and ground state.", "r²SCAN+U can choose the wrong magnetic order, or give one to a crystal that really has none."], "caution": "Some of these results are doubtful; see the notes after them.", "values": {"curie_temperature_K": null}, "structure": {"cell": {"a": 7.746, "b": 3.559, "c": 7.724, "beta": 107.68}, "sites": [["Rb", "2e", 0.2452, 0.25, 0.2917], ["Li", "2e", 0.906, 0.25, 0.4288], ["Pu", "2e", 0.3404, 0.25, 0.8206], ["O", "2e", 0.0595, 0.25, 0.6724], ["O", "2e", 0.6434, 0.25, 0.3496], ["O", "2e", 0.6425, 0.25, 0.978]], "relaxed_in": "r²SCAN+U (U = 1 eV on Pu)", "starting_structure": "a calculated one from the Alexandria database"}, "ground_state": {"method": "r²SCAN+U", "program": "dft", "energy_above_hull_meV_per_atom": 22, "magnetic_order": "ferromagnetic", "kind_of_order_is_decided_in_this_method": false}, "notes_on_the_results": {"notes": ["Because of the f moments of Pu, none of the figures below is given as a value.", "They are fitted to E = −Σ J e·e over pairs of unit vectors, so a positive J favours parallel spins. There are 5 couplings, out to 6.9 Å, which take in those of longer bonds. Of the couplings, 1 is too small to tell from none, and taken as none. The fit has no separate term for one bond within that reach, at 6.18 Å, so its coupling is either missing or taken in by others. The model lacks a coupling between spins two steps apart along a row of neighbours, at 7.1 Å, which no order in a merely doubled cell can show. The fit misses the energies by 0.02 meV per spin, where those energies span 12 meV per spin. The spins are Pu 4.0 μB, by the orders' net moments. Spin–orbit coupling is left out, and the functional describes the f moments of Pu badly, so what follows may be far from the truth.", "The chief couplings in meV, each with the first atom's number of such neighbours: Pu–Pu −1.73 (2 at 3.56 Å), +5.62 (2 at 3.58 Å), +0.11 (2 at 6.30 Å), +0.01 (2 at 6.42 Å).", "All of one atom's couplings add up to: Pu +8.03 meV.", "Cooled in UppASD, the model ends in a spiral or canted state, 0.10 meV per spin below this order. That gain is 2.4% of the cooled state's energy. In that state the Pu–Pu pairs at 3.56 Å that are parallel in this order have a mean cosine of +0.38, and the Pu–Pu pairs at 3.58 Å that are parallel in this order have a mean cosine of +0.83.", "In a classical Monte Carlo (UppASD) the cooled state orders at 2.4 K, against 32 K in mean field. That state isn't the collinear order that was calculated. In one direction its order has next to no stiffness, since its layers or chains are hardly coupled or since couplings cancel, and a lone layer or chain of such spins never quite orders. So the Monte Carlo's figure is only an estimate: the temperature at which the order spreads across the finite sample that was simulated, or across one of its layers. Whether and where the real crystal orders would depend on its anisotropy and on quantum fluctuations, which are left out. The Curie–Weiss temperature is +31 K for these classical spins.", "The remaining notes are on the crystal's structure and ground state.", "The ground state's moments on plutonium are the spins alone, without the orbital moments that spin–orbit coupling brings. The real moments on plutonium, and their order, may be quite different, or they may vanish.", "The magnetic order is undecided, since the lowest states are too close to rank with confidence."]}, "run_times": {"this_property": ["r²SCAN+U single point, 12 runs (spin-polarised): from 27 s (12 atoms, 48 k-points) to 1.8 min (24 atoms, 24 k-points) on 4 vCPUs, summing to 14 min.", "r²SCAN+U single point (24 atoms, 24 k-points, spin-polarised): 21 s on 16 vCPUs (AMD EPYC).", "UppASD, classical Heisenberg Monte Carlo temperature scan with the model's ground state (2 spins and 8 couplings per cell, supercells of some thousands of spins): 22 s on 16 vCPUs (Intel Xeon).", "Together these used 65 vCPU-minutes."]}}